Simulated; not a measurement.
{"formula": "ScCr3O9", "space_group": "Cc", "property": "effective masses", "method": {"name": "r²SCAN+U without spin–orbit coupling or phonons, as the bare bands' conductivity masses, averaged over each edge's carriers at 300 K", "program": "The DFT code and BoltzTraP2 26.3.1"}, "notes": ["A carrier's mass is the harmonic mean over directions.", "The distance to the next band is the least at one k-point, among the states within 0.1 eV of the edge.", "The moments are held in their order, which a real crystal may have lost at 300 K. Another order, even of nearly the same energy, can halve or double a heavy mass.", "These masses can depend strongly on the U, and with the same U two codes differed by a quarter in one of our tests. Real carriers in such a crystal may hop as small polarons, which are left out.", "Coordinates of k are in the reciprocal axes of the conventional cell.", "The remaining notes are on the crystal's structure and ground state.", "r²SCAN+U can choose the wrong magnetic order, or give one to a crystal that really has none."], "caution": "Some of these results are doubtful; see the notes after them.", "structure": {"cell": {"a": 14.188, "b": 7.059, "c": 10.241, "beta": 125.8}, "sites": [["Sc", "4a", 0, 0.2409, 0], ["Cr", "4a", 0.1344, 0.413, 0.8238], ["Cr", "4a", 0.2569, 0.0425, 0.7601], ["Cr", "4a", 0.364, 0.4008, 0.679], ["O", "4a", 0.0284, 0.3427, 0.8342], ["O", "4a", 0.0975, 0.4546, 0.1687], ["O", "4a", 0.1441, 0.0636, 0.1027], ["O", "4a", 0.232, 0.4622, 0.4986], ["O", "4a", 0.2108, 0.2138, 0.833], ["O", "4a", 0.3322, 0.1685, 0.7034], ["O", "4a", 0.3514, 0.0993, 0.4076], ["O", "4a", 0.3888, 0.468, 0.3267], ["O", "4a", 0.4676, 0.3928, 0.6539]], "relaxed_in": "r²SCAN+U (U = 1 eV on Cr)", "starting_structure": "a calculated one from the Alexandria database"}, "values": {"electron_mass_mₑ": 7.3, "electron_masses_by_direction_mₑ": {"at 2° from a": 4.4, "along b": 6.9, "at 2° from the normal to the ab plane": 25}, "electron_density_of_states_mass_mₑ": 6.3, "effective_density_of_conduction_states_at_300_K_per_cm3": 4e+20, "conduction_bottom_at": "zone-boundary point k = (1, 0, −0.5)", "distance_to_the_next_conduction_band_of_its_spin_eV": 0.07, "hole_mass_mₑ": 14, "hole_masses_by_direction_mₑ": {"at 2° from a": 7.5, "along b": 16, "at 2° from the normal to the ab plane": 49}, "hole_density_of_states_mass_mₑ": 12, "effective_density_of_valence_states_at_300_K_per_cm3": 1e+21, "valence_top_at": "zone-boundary point k = (0.5, 0.5, 0)", "distance_to_the_next_valence_band_of_its_spin_eV": 0.13}, "ground_state": {"method": "r²SCAN+U", "program": "dft", "energy_above_hull_meV_per_atom": 129, "magnetic_order": "antiferromagnetic", "kind_of_order_is_decided_in_this_method": false}, "notes_on_the_results": {"notes": ["HSE06 puts the conduction bottom at Γ, so the electrons' masses may differ from these.", "HSE06 puts the valence top at zone-boundary point k = (1, 0, −0.5), so the holes' masses may differ from these.", "The gap of these bands, 0.73 eV, is well under HSE06's, 2.27, but HSE06 can overstate the gaps of such compounds, so either may be the nearer.", "The remaining notes are on the crystal's structure and ground state.", "The magnetic order is undecided, since the lowest states are too close to rank with confidence.", "The gap depends on the order: in r²SCAN+U and on the same k-points, another state, with a net moment of 3.0 μB per formula unit, has a gap that is 0.22 eV narrower.", "In our tests on oxides of tetravalent or pentavalent Cr, so narrow a gap in r²SCAN with a U was typically a quarter of HSE06's. So it may be several times too narrow, though the only one that we could set against measurement was too wide."], "on_the_method": {"known_error": "We have no test on magnets or on bands as narrow as its electrons' and holes', whose masses depend strongly on the functional and the U, and whose real carriers often hop as small polarons."}}, "run_times": {"this_property": ["r²SCAN+U single point with band energies, 5 runs (26 atoms, 108 k-points, spin-polarised): from 66 s (bands at 1 k-point) to 4.5 min (bands at 320 k-points) on 16 vCPUs (AMD EPYC), summing to 14 min.", "BoltzTraP2, band interpolation and Boltzmann transport (26 atoms, 12 bands, 328 irreducible k-points): 5 s on 4 vCPUs (AMD EPYC).", "Together these used 3.8 vCPU-hours."]}}